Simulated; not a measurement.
{"formula": "ScRuIrIn", "space_group": "Pmmm", "property": "relaxed structure and formation energy", "method": {"name": "r²SCAN", "program": "our DFT code", "known_error": "On alloys and other crystals with few anions or none in our tests, it missed measured formation enthalpies by 0.05 eV per atom and volumes by 1.5% on average. Its competing phases and elements may have used any of our builds. Put on one zero, their energies agreed within 0.13 meV per atom in nine of ten, but about one magnetic run in fifty ended in another state."}, "notes": ["A learned potential took the relaxation's first steps, and DFT finished it. No distortion of lower symmetry was looked for, except any that an order of spins or orbitals brings, so the crystal may be unstable against one.", "The values with spin–orbit coupling rest on a further run, with no atom moved. All the others leave it out. In our tests on six compounds, our DFT code and VASP differed by 0.01 eV per atom on average in the coupling's effect on the formation energy.", "The hull is built from a list of measured and predicted phases of these elements, in the same method. Most of those were relaxed by a learned potential and then loosely by DFT, which in a few left the potential's cell as it was.", "In our tests the cohesive energies of 22 transition metals missed by 0.4 eV per atom on average, and a compound carries its elements' errors in proportion.", "The states at the Fermi level are averaged over about 0.1 eV.", "The formation energy is relative to hcp Sc (ferromagnetic in r²SCAN, unlike the real metal; the moments lower that metal by about 40 meV per Sc atom), hcp Ru, fcc Ir and tetragonal In.", "Our list of phases has no other structure of this formula, so none was compared."], "structure": {"cell": {"a": 3.281, "b": 4.475, "c": 4.469}, "sites": [["Sc", "1a", 0, 0, 0], ["Ru", "1d", 0.5, 0, 0.5], ["Ir", "1f", 0.5, 0.5, 0], ["In", "1g", 0, 0.5, 0.5]], "relaxed_in": "r²SCAN", "before_relaxation": {"source": "a calculated one from the Alexandria database", "space_group": "Pmmm", "cell": {"a": 3.307, "b": 4.501, "c": 4.502}, "sites": [["Sc", "1a", 0, 0, 0], ["Ru", "1d", 0.5, 0, 0.5], ["Ir", "1f", 0.5, 0.5, 0], ["In", "1g", 0, 0.5, 0.5]]}}, "values": {"formation_energy_eV_per_atom": -0.564, "energy_above_hull_meV_per_atom": 77, "cohesive_energy_eV_per_atom": 5.53, "band_gap_eV": 0.0, "states_at_fermi_level_per_eV_per_atom": 0.43, "unenhanced_sommerfeld_coefficient_mJ_per_K2_per_mol_of_atoms": 1.02, "density_g_per_cm3": 11.46, "volume_Å3_per_atom": 16.4, "magnetic_order": "none", "formation_energy_with_spin_orbit_eV_per_atom": -0.554, "band_gap_with_spin_orbit_eV": 0.0, "states_at_fermi_level_with_spin_orbit_per_eV_per_atom": 0.44, "dimensions_of_bonding": 3, "is_polar": false, "nearest_neighbours_Å": {"Ir–In": 2.77, "Sc–Ru": 2.77}, "neighbours": {"Sc": "4 Ru at 2.77 Å, 4 Ir at 2.77 Å, 4 In at 3.16 Å and 2 Sc at 3.28 Å", "Ru": "4 Sc at 2.77 Å, 4 In at 2.77 Å and 4 Ir at 3.16 Å", "Ir": "4 In at 2.77 Å, 4 Sc at 2.77 Å and 4 Ru at 3.16 Å", "In": "4 Ir at 2.77 Å, 4 Ru at 2.77 Å and 4 Sc at 3.16 Å"}, "shortest_distances_of_other_pairs_Å": {"Ru–Ru": 3.28, "Ir–Ir": 3.28, "In–In": 3.28}, "lowest_mixture_of_other_formulas": [{"formula": "ScIr", "space_group": "Pm-3m", "share_of_atoms": 0.5, "formation_energy_eV_per_atom": -1.122, "structure_is_from": "the Materials Project"}, {"formula": "RuIn3", "space_group": "P4_2/mnm", "share_of_atoms": 0.333, "formation_energy_eV_per_atom": -0.243, "structure_is_from": "the Materials Project"}, {"formula": "Ru", "share_of_atoms": 0.167}], "energy_above_that_mixture_meV_per_atom": 77}, "notes_on_the_results": {"notes": ["No lower state came from starting with parallel or opposed spins."]}, "run_times": {"relaxation_and_ground_state": ["The learned potential PET-MAD, first guess at the structure, which DFT may not use (4 atoms): 13 s on 4 vCPUs (AMD EPYC).", "Our DFT code, r²SCAN single point, 12 runs: from 6 s (4 atoms, 480 k-points, light settings) to 27 s (8 atoms, 256 k-points, spin-polarised, light settings) on 4 vCPUs (Intel Xeon), summing to 2.9 min.", "Our DFT code, r²SCAN relaxation (4 atoms, 560 k-points, 6 steps): 18 s on 4 vCPUs (Intel Xeon).", "Our DFT code, r²SCAN relaxation (4 atoms, 3,146 k-points, 5 steps): 31 s on 16 vCPUs (Intel Xeon).", "Our DFT code, r²SCAN single point with band energies (4 atoms, 686 k-points, bands at 518 k-points): 24 s on 4 vCPUs (Intel Xeon).", "Our DFT code, r²SCAN single point with density of states (4 atoms, 2,662 k-points): 28 s on 4 vCPUs (Intel Xeon).", "Our DFT code, r²SCAN+SOC single point with density of states (4 atoms, 2,662 k-points): 19 s on 16 vCPUs (AMD EPYC).", "Together these used 30 vCPU-minutes."]}}